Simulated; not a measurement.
{"formula": "Ca2ZnN2", "space_group": "I4/mmm", "property": "point defect", "of": {"defect": "Li on Ca's site"}, "method": {"name": "r²SCAN supercell at one k-point, searched from several starting structures in PBEsol, corrected for its size, and set against HSE06's band edges", "program": "VASP 6.6.1, with our DFT code for the band edges and the permittivity, and pydefect 0.10.1 for the correction", "known_error": "Twenty-four acceptors' levels were 0.26 eV from measured ones on average, and mostly too deep; formation energies were 0.5 eV off for Schottky and Frenkel pairs, nearly all in halides, and a like calculation of neutral oxygen vacancies was 0.8 eV off."}, "notes": ["Charges from +1 to −1 were calculated, in a supercell of 60 atoms whose images lie 10.1 Å apart. There, at one mean-value k-point, away from Γ, VASP relaxed ten defect structures with PBEsol, and then, with r²SCAN, the best at each charge that the defect held. A relaxation stops, often at its first step in the second functional, once it is predicted to gain under 4 meV more in the first or 8 meV in the second, and that gain is counted. One that runs out of steps may have up to 50 meV left. The size correction (after Kumagai and Oba) uses a static permittivity of 14.0 to 14.1 by axis.", "N₂ is taken as no richer than at 1000 K and 1 bar, and all else is at 0 K.", "Only the nearest neighbours are listed, so longer bonds may be left out."], "structure": {"cell": {"a": 3.571, "c": 12.503}, "sites": [["Ca", "4e", 0, 0, 0.3369], ["Zn", "2a", 0, 0, 0], ["N", "4e", 0, 0, 0.1456]], "relaxed_in": "r²SCAN", "starting_structure": "a measured one from the Crystallography Open Database"}, "values": {"host_band_gap_eV": 1.65, "stable_charges": [0, -1], "transition_levels": [{"charges": "0/-1", "above_valence_band_eV": 0.07, "below_conduction_band_eV": 1.57, "kind": "shallow acceptor"}], "formation_energy_with_fermi_level_at_valence_band_top_eV": {"+1": 2.67, "0": 2.38, "-1": 2.45}, "formation_energy_with_fermi_level_in_mid_gap_eV": 1.63, "growth_for_these_energies": {"favours_the_defect": "most", "chemical_potentials_from_elements_at_0_K_eV": {"Li": -0.29, "Ca": -1.06}, "in_equilibrium_with": ["N₂ gas at 1000 K and 1 bar", "solid Li₃Zn₄ (structure by analogy)", "solid Li₄ZnN₂ from OQMD"]}}, "ground_state": {"method": "r²SCAN", "program": "our DFT code", "energy_above_hull_meV_per_atom": 0, "magnetic_order": "none"}, "notes_on_the_results": {"notes": ["Aligned by the mean electrostatic potential, HSE06's valence-band top lies 0.48 eV below r²SCAN's, and its conduction-band bottom 0.15 eV above r²SCAN's, whose gap is 1.01 eV with the supercell's settings. Unless it is said below, a deep level stays put while those edges move, so its depth changes by that edge's shift.", "The level (0/−1) is shallow: no deeper state of its hole was found by a search that began in PBEsol, and a hydrogen-like model with a calculated band mass of 1.1 free-electron masses binds it by roughly 0.074 eV. No positive state was found to be stable in the gap (though the crossing (+1/−1) lies only 0.11 eV inside the valence band).", "At a charge of −1, it has 5 N at 2.31 to 2.64 Å, where Ca had 5 N at 2.39 to 2.53 Å.", "At a charge of +1 it or the atoms near it can rearrange, but the best such structure that was found misses being stable by 0.29 eV where it comes nearest: it has 3 N at 1.91 to 2.20 Å, where Ca had 5 N at 2.39 to 2.53 Å (of which 2 N are now 3.04 to 3.13 Å away), and lies 0.6 Å off the site, and one N atom has moved 2.8 Å off its site, and two N have formed a bond of 1.26 Å.", "The remaining notes are on the crystal's structure and ground state.", "At its size, the gap in r²SCAN is typically 20 to 40% too narrow, by our tests, and can be under half the real one."]}, "run_times": {"this_property": ["Our DFT code, r²SCAN single point (5 atoms, 147 k-points): 5 s on 4 vCPUs (AMD EPYC).", "Our DFT code, HSE06 single point with band energies (5 atoms, 243 k-points, bands at 4 k-points): 34 s on 16 vCPUs (AMD EPYC).", "Our DFT code, r²SCAN single point with band energies (5 atoms, 243 k-points, bands at 4 k-points): 5 s on 4 vCPUs (AMD EPYC).", "Our DFT code, r²SCAN DFPT Γ-point phonons, permittivity and Born charges with their ground state (5 atoms, 288 k-points, further k-points of its own for the field's response): 30 s on 4 vCPUs (Intel Xeon 6975P-C).", "pydefect, finite-size charge corrections, 10 runs: 2 s each on 4 vCPUs (Intel Xeon), summing to 20 s.", "Its runs, timed or not, include those on the perfect crystal, and any on an element, but not those behind its hull of competing phases."]}}